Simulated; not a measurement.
{"formula": "TaFe2", "space_group": "P6_3/mmc", "property": "relaxed structure and ground state", "method": {"name": "rev-vdW-DF2", "program": "VASP 6.6.1", "in_general": "The crystal is relaxed with density functional theory in VASP, a plane-wave PAW code, using rev-vdW-DF2, a nonlocal van der Waals functional, with spin. DFT starts from a learned potential's guess (PET-MAD or PET-OMat) where that lies near the starting structure, and from the starting structure too where the guess goes far. A few collinear magnetic orders are tried wherever a moment survives, and the relaxation keeps the starting symmetry unless such an order lowers it. All this is at 0 K, for perfectly ordered crystals, without zero-point energy, spin–orbit coupling or a Hubbard U. VASP gives the energies, forces and stresses, and our own optimiser moves the atoms and the cell, with the stress corrected for the finite cutoff.", "caveats": ["This functional's exchange is a GGA's, which makes a magnetic insulator's gap far too narrow, or closes it. In our test rev-vdW-DF2 gave NiCl₂ 1.0 eV, where HSE06 gave 4.2."]}, "notes": ["This functional's exchange is a GGA's, which makes a magnetic insulator's gap far too narrow, or closes it. In our test rev-vdW-DF2 gave NiCl₂ 1.0 eV, where HSE06 gave 4.2."], "values": {"volume_Å3_per_atom": 12.55, "density_g_per_cm3": 12.91, "formation_energy_eV_per_atom": -0.24, "band_gap_eV": 0.0, "magnetic_order": "ferrimagnetic", "net_spin_moment_μB_per_formula_unit": 0.44, "largest_atomic_spin_moment_μB": 1.01}, "structure": {"cell": {"a": 4.725, "c": 7.79}, "sites": [["Ta", "4f", "1/3", "2/3", 0.0663], ["Fe", "2a", 0, 0, 0], ["Fe", "6h", 0.8291, 0.6582, 0.25]], "relaxed_in": "rev-vdW-DF2", "starting_structure": "a calculated one from the Materials Project", "before_relaxation": {"space_group": "P6_3/mmc", "cell": {"a": 4.865, "c": 7.906}, "sites": [["Ta", "4f", "1/3", "2/3", 0.0577], ["Fe", "2a", 0, 0, 0], ["Fe", "6h", 0.8307, 0.6614, 0.25]]}}, "notes_on_the_results": {"notes": ["Relaxed TaFe₂: space group P6_3/mmc, 12 atoms in the primitive cell, 12.55 Å³ per atom, 12.91 g/cm³", "Neighbours: Ta has 12 Fe (6 at 2.76, 3 at 2.78 and 3 at 2.80 Å) and 4 Ta (1 at 2.86 and 3 at 2.92 Å). Fe1 has 6 Fe at 2.40 Å and 6 Ta at 2.78 Å [icosahedron]. Fe2 has 6 Fe (2 at 2.30, 2 at 2.40 and 2 at 2.42 Å) and 6 Ta (4 at 2.76 and 2 at 2.80 Å) [icosahedron].", "Formation energy: −0.240 eV per atom, from bcc Ta (space group Im-3m) and ferromagnetic bcc Fe (space group Im-3m).", "Magnetism: undecided, since the lowest states are too close to rank with confidence. One has opposed spins and no net moment, and the results here are for another, which is ferrimagnetic, with a net moment of 0.44 μB per formula unit (μ₀M = 0.135 T). Spins are parallel out to 2.30 Å, and opposed in all of the Fe1–Fe2 pairs at 2.40 Å and in none of the Fe2–Fe2 pairs at 2.42 Å. The moments within atomic spheres, whose radii are about 0.4 of each atom's shortest bond and so grow with it, are Ta −0.08, Fe1 −1.01, Fe2 0.71 μB.", "This is the lowest state found from 30 collinear starts. On the structure relaxed from parallel spins, rougher runs with fewer k-points give the states these energies in meV per Fe, by the share of pairs that are opposed: this order (none of Fe2–Fe2 at 2.30 Å, all of Fe1–Fe2 at 2.40 Å, none of Fe2–Fe2 at 2.42 Å and none at 4.14 Å), 0; none of Fe2–Fe2 at 2.30 Å, none at 2.42 Å and all at 4.14 Å (1.0 μB on only 3/4 of the Fe), +3.0; none of Fe2–Fe2 at 2.30 Å, 2/3 at 2.42 Å and 2/3 at 4.14 Å (0.9 μB on only 3/4 of the Fe), +6.2. Some spins of a parallel start turned over by themselves, so there is no relaxed parallel state to compare with. The list leaves out further states, from +6.2 up.", "Band gap (rev-vdW-DF2): none, so it is a metal. The density of states at the Fermi level, averaged over about 0.1 eV, is 0.95 per eV per atom. Its spin polarisation is 8%, in favour of the majority spin."]}, "run_times": {"this_calculation": ["VASP, rev-vdW-DF2 single point, 34 runs (12 atoms): from 2.7 min (196 k-points, light settings) to 24 min (196 k-points, spin-polarised, light settings) on 16 vCPUs, summing to 5.8 h.", "VASP, rev-vdW-DF2 single point, 5 runs (24 atoms, spin-polarised): from 19 min to 1.9 h (both of those: 96 k-points, light settings) on 32 vCPUs (AMD EPYC), summing to 4.3 h.", "The learned potential PET-OMat, finite-difference Hessian to precondition DFT's relaxation, 9 runs: from 8 s to 13 s (both of those: 12 atoms) on 4 vCPUs (AMD EPYC), summing to 95 s.", "VASP, rev-vdW-DF2 relaxation, 8 runs (12 atoms, spin-polarised): from 14 min to 47 min (both of those: 196 k-points, 5 steps) on 16 vCPUs, summing to 3.6 h.", "VASP, rev-vdW-DF2 relaxation (24 atoms, 72 k-points, spin-polarised, 7 steps): 1.8 h on 32 vCPUs (AMD EPYC).", "VASP, rev-vdW-DF2 single point with band energies (12 atoms, 405 k-points, bands at 88 k-points, spin-polarised): 14 min on 16 vCPUs (Intel Xeon).", "Together these used 348 vCPU-hours."]}}